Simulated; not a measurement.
{"formula": "Eu2CoAl4Ge2", "space_group": "I4/mmm", "property": "magnetic ground state among collinear orders", "method": {"name": "r²SCAN", "program": "dft", "known_error": "On compounds whose moments are Eu's in our tests, it told rightly whether a magnet has a net moment or is an antiferromagnet in 40 of 65, gave a net moment to 25 of the 51 antiferromagnets, and gave moments to all 6 that have no magnetic order. Its competing phases and elements may have used any of our builds. Put on one zero, their energies agreed within 0.13 meV per atom in nine of ten, but about one magnetic run in fifty ended in another state."}, "notes": ["The moments are spins alone, and a site's is that within a sphere whose radius is about 0.4 of its atom's shortest bond.", "r²SCAN puts Eu's filled 4f levels too high, which narrows the gap of a compound of divalent Eu or closes it, and its volume can be 5% too small. It also binds trivalent Eu too weakly, by about 0.6 eV for each Eu atom beyond its usual error, in our test against measurement.", "r²SCAN can choose the wrong magnetic order in a metal."], "caution": "Some of these results are doubtful; see the notes after them.", "structure": {"cell": {"a": 4.163, "c": 20.206}, "sites": [["Eu", "4e", 0, 0, 0.1847], ["Co", "2a", 0, 0, 0], ["Al", "8g", 0, 0.5, 0.0638], ["Ge", "4e", 0, 0, 0.3482]], "relaxed_in": "r²SCAN", "starting_structure": "a calculated one, made by putting other elements into a structure from the Materials Project or the Crystallography Open Database and relaxing it with the learned potential PET-OMat"}, "values": {"magnetic_order": "antiferromagnetic", "kind_of_order_is_decided_in_this_method": true, "net_moment_μB_per_formula_unit": 0.0, "site_moments_μB": {"Eu": [6.75, -6.75], "Ge": [0.05, -0.05]}, "list_of_orders": [{"order": "the ground state's order (spins opposed in none of the Eu–Eu pairs at 3.95 Å, none at 4.16 Å and all at 7.46 Å)", "energy_meV_per_magnetic_atom": -10.2}, {"order": "parallel spins", "energy_meV_per_magnetic_atom": 0}, {"order": "spins opposed in half of the Eu–Eu pairs at 3.95 Å, all at 4.16 Å and none at 7.46 Å", "energy_meV_per_magnetic_atom": 4.7}, {"order": "spins opposed in half of the Eu–Eu pairs at 3.95 Å, all at 4.16 Å and all at 7.46 Å", "energy_meV_per_magnetic_atom": 5.8}, {"order": "spins opposed in all of the Eu–Eu pairs at 3.95 Å, none at 4.16 Å and all at 7.46 Å", "energy_meV_per_magnetic_atom": 10.9}]}, "ground_state": {"method": "r²SCAN", "program": "dft", "energy_above_hull_meV_per_atom": 0}, "notes_on_the_results": {"notes": ["By their coarse meshes of k-points, the list's energies can be several meV off.", "Spins are parallel out to 7.09 Å, and opposed in all of the Eu–Eu pairs at 7.46 Å and in none at 8.33 Å. The spins form (001) layers 2.6 to 7.5 Å apart, two up and two down.", "This is the lowest state found from eight collinear starts. The list's distances and energies, per Eu, are from rougher runs with fewer k-points, on the structure relaxed from parallel spins. With the full k-points, and relaxed only where that promised a gain, this state lies 9.5 meV per Eu below parallel spins. Relaxing this order promised next to no gain, so its structure is the one to which the parallel start relaxed. The list leaves out further states, from +6.0 up."]}}